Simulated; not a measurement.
{"formula": "C12H14FeN2O2S2", "space_group": "P-1", "property": "spin–orbit splittings at the band edges", "method": {"name": "r²SCAN with spin–orbit coupling", "program": "dft", "known_error": "In our tests on 11 semiconductors with no atom heavier than tellurium, r²SCAN's split-off energies were typically 5% under the measured ones (in Carrier and Wei, arXiv:cond-mat/0403409), while its gaps are usually too narrow, and its spin splittings have had only one test against measurement (Sakano et al., arXiv:1205.3005)."}, "notes": ["The bands, and so the gap, were made self-consistent with spin–orbit coupling, with no atom moved.", "The crystal has an inversion, which with time reversal keeps every level twofold, so no band's spins are split.", "Coordinates of k are in the reciprocal axes of the conventional cell.", "The remaining notes are on the crystal's structure and ground state.", "In a crystal of molecules, the gap in r²SCAN+rVV10 was typically 35 to 45% narrower than by G₀W₀ in our tests."], "structure": {"cell": {"a": 7.009, "b": 7.359, "c": 13.428, "alpha": 90.08, "beta": 95.41, "gamma": 109.66}, "sites": [["N", "2i", 0.1604, 0.0462, 0.172], ["N", "2i", 0.1783, 0.2672, 0.3351], ["H", "2i", 0.0217, 0.6925, -0.0064], ["H", "2i", -0.0054, 0.5237, 0.2258], ["H", "2i", 0.1011, 0.751, 0.7449], ["H", "2i", 0.0628, 0.467, 0.4], ["H", "2i", 0.1237, 0.9279, 0.656], ["H", "2i", 0.092, 0.1685, 0.4775], ["H", "2i", 0.1194, 0.8887, 0.3776], ["H", "2i", 0.2155, 0.7198, 0.2671], ["H", "2i", 0.2926, 0.9401, 0.4878], ["H", "2i", 0.3181, 0.3592, 0.9457], ["H", "2i", 0.3228, 0.9515, 0.0747], ["H", "2i", 0.3409, 0.1526, 0.8037], ["H", "2i", 0.3294, 0.5494, 0.3929], ["H", "2i", 0.3561, 0.2891, 0.4721], ["Fe", "2i", 0.3928, 0.2652, 0.2412], ["C", "2i", 0.0057, 0.7817, 0.0541], ["C", "2i", 0.0216, 0.9848, 0.7939], ["C", "2i", 0.028, 0.8498, 0.7126], ["C", "2i", 0.1732, 0.928, 0.0983], ["C", "2i", 0.1831, 0.2468, 0.9121], ["C", "2i", 0.155, 0.5634, 0.2544], ["C", "2i", 0.1966, 0.1304, 0.8338], ["C", "2i", 0.1824, 0.4694, 0.3522], ["C", "2i", 0.2197, 0.1848, 0.4328], ["C", "2i", 0.2555, -0.0032, 0.416], ["C", "2i", 0.4119, 0.5539, 0.6905], ["C", "2i", 0.4449, 0.7397, 0.8481], ["O", "2i", 0.2797, 0.4367, 0.6452], ["O", "2i", 0.3379, 0.7408, 0.908], ["S", "2i", 0.2934, 0.4992, 0.1589], ["S", "2i", 0.4719, 0.0418, 0.343]], "relaxed_in": "r²SCAN+rVV10", "starting_structure": "a measured one from the Crystallography Open Database"}, "values": {"r²SCAN_gap_without_the_coupling_eV": 2.09, "r²SCAN_gap_with_the_coupling_eV": 2.09, "valence_top_at": "Γ", "conduction_bottom_at": "near k = (0.42, 0, 0.33)", "valence_spin_splitting_meV": 0, "valence_spin_splitting_coefficient_α_eV_Å": 0, "conduction_spin_splitting_meV": 0, "conduction_spin_splitting_coefficient_α_eV_Å": 0}, "ground_state": {"method": "r²SCAN+rVV10", "program": "dft", "energy_above_hull_meV_per_atom": 211, "magnetic_order": "none"}, "notes_on_the_results": {"notes": ["Without the coupling, neither edge is a threefold level that lies clear of the other bands, so no split-off energy is given.", "The remaining notes are on the crystal's structure and ground state.", "Its volume ends 6% smaller than in the measured structure from which it began. The calculation leaves out thermal and zero-point expansion."]}, "run_times": {"this_property": ["r²SCAN single point, 2 runs (66 atoms): 10 s (18 k-points) and 44 s (80 k-points) on 16 vCPUs (Intel Xeon).", "r²SCAN single point with band energies, 2 runs (66 atoms, 18 k-points): 25 s (bands at 45 k-points) and 42 s (bands at 87 k-points) on 16 vCPUs (Intel Xeon).", "r²SCAN+SOC single point with band energies (66 atoms, 18 k-points, with a search for the band edges over many further k-points): 79 s on 16 vCPUs (Intel Xeon).", "Together these used 53 vCPU-minutes."]}}